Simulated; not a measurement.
{"formula": "Ba2SrIn2", "space_group": "P4/mbm", "property": "Bader charges", "method": {"name": "r²SCAN, with Bader's analysis of the density", "program": "our DFT code", "known_error": "In our tests on over 100 crystals, our DFT code's and VASP's mean charges of an element differed by 0.01 e in the median, and by about 0.3 e at most, in perchlorates, where our DFT code's match a calculation with all the electrons."}, "notes": ["Sites are numbered by element in the order of the structure's list, and are given only where an element's atoms differ by 0.05 e or more.", "A Bader charge is not an oxidation state: in a salt it's usually smaller, and in an alloy it also counts how the atoms share the space.", "Our own script averages the atoms' charges, and gives any maximum of the density on a bond between two like atoms of a non-metal or metalloid to those atoms."], "caution": "Some of these results are doubtful; see the notes after them.", "values": {"mean_charges_e": null}, "structure": {"cell": {"a": 9.065, "c": 5.299}, "sites": [["Ba", "4g", 0.1724, 0.6724, 0], ["Sr", "2b", 0, 0, 0.5], ["In", "4h", 0.3854, 0.8854, 0.5]], "relaxed_in": "r²SCAN", "starting_structure": "a calculated one from the Alexandria database"}, "ground_state": {"method": "r²SCAN", "program": "our DFT code", "energy_above_hull_meV_per_atom": 60, "magnetic_order": "ferrimagnetic", "kind_of_order_is_decided_in_this_method": false}, "notes_on_the_results": {"notes": ["A run for this analysis departs from the ground state's: a moment differs by 0.16 μB. So one of the two isn't converged, or they are in different states. For that reason its figures, which follow, don't count as the crystal's values.", "Bader charges, in e, as each element's mean: Ba +1.08, Sr +0.79 and In −1.47.", "Where an element's atoms differ, their charges by site are: Sr +0.75 to +0.81.", "The atoms' regions have mean volumes, in Å³, of: Ba 35.7, Sr 38.4 and In 54.0.", "The remaining notes are on the crystal's structure and ground state.", "The crystal's relaxation moved far from the starting structure.", "Another structure of this formula, one from Alexandria in space group C2/m, lies 39 meV per atom below the crystal.", "The magnetic order is undecided, since a rougher run with opposed spins, which are slight within the atomic spheres, ended near or below parallel spins and wasn't followed up. DFT often gives a metal weak moments that the real one lacks, so this one's may not be real.", "In its magnetic order, a distortion shifts atoms by up to 0.03 Å, which is averaged out in the structure that is given."]}, "run_times": {"this_property": ["Our DFT code, r²SCAN single point with Bader charges (20 atoms, 108 k-points, spin-polarised): 13 min on 16 vCPUs (Intel Xeon)."]}}